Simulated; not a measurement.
{"formula": "La4Ni2Ru", "space_group": "I-42d", "property": "optical response and colour of a metal", "method": {"name": "r²SCAN", "program": "dft", "known_error": "In our tests on 21 metals, its reflectance near 633 nm missed the measured one by 4 percentage points in the median, but by 19 to 28 in copper, TiN and AuAl₂, and in an earlier test by 38 in VN."}, "notes": ["The spectrum is that of independent particles, without local fields or spin–orbit coupling. The free electrons' damping isn't calculated, but taken as 0.1 eV. The transitions between bands are smeared by 0.1 eV, and their lifetimes, which would smooth peaks and dips, are left out.", "A reflectance is a flat surface's at normal incidence, and the colour is that of its mirror reflection in daylight. They and ε are means over polarisations. The film is free-standing and has that mean ε, and the sunlight is AM1.5G. The sphere is far smaller than the wavelength, and a value for a range is a mean over photon energy.", "r²SCAN misplaces the f levels of La, so the transitions from or to them are unreliable.", "The lowest plasmon is taken as the first energy at which ε₁ rises through zero with an ε₂ under 2, or under 5 if that zero is sharp. The strongest peak of energy loss can lie far higher. Over 8 eV ε₁ often grazes zero, so the plasmon can be many eV wide, and another zero could have counted. Its energy hasn't been tested against measurement."], "values": {"unscreened_plasma_energy_of_free_electrons_eV": 1.53, "least_unscreened_plasma_energy_over_polarisations_eV": 1.47, "polarisation_of_plasmon_and_onset": "along c", "lowest_plasmon_eV": 10.45, "interband_onset_eV": null, "reflectance_percent": {"450 nm": 59, "550 nm": 61, "633 nm": 62, "650 nm": 61}, "permittivity_at_633_nm": {"ε1": -2.9, "ε2": 30}, "interband_ε2": {"0.5 eV": 82, "0.75 eV": 63, "1 eV": 39, "1.25 eV": 30, "1.5 eV": 36, "2 eV": 30, "3 eV": 16, "5 eV": 5.8}, "plasmonic_quality_−ε1/ε2_at_633_nm": 0.1, "colour_CIELAB": {"L*": 82, "a*": 1, "b*": 2, "C*": 2}, "sunlight_absorbed_by_an_opaque_piece_percent": 39, "daylight_through_a_10_nm_film_percent": 17, "width_of_hyperbolic_range_eV": 0.0, "absorption_of_a_small_sphere_in_water_um2_per_um3": {"400 to 700 nm": 13, "700 to 1350 nm": 3.9}, "mean_interband_ε2_from_800_to_2500_nm": 46}, "structure": {"cell": {"a": 8.851, "c": 9.008}, "sites": [["La", "16e", 0.0486, 0.1997, 0.3187], ["Ni", "8d", 0.3889, 0.25, 0.125], ["Ru", "4a", 0, 0, 0]], "relaxed_in": "r²SCAN", "starting_structure": "a calculated one from the Alexandria database"}, "ground_state": {"method": "r²SCAN", "program": "dft", "energy_above_hull_meV_per_atom": 43, "magnetic_order": "none"}, "notes_on_the_results": {"notes": ["The free electrons' plasma energy is 1.53 eV (1.5 across c and 1.6 along c). The plasmon is given for light polarised along c, where the crystal conducts best. That polarisation's ε₁ first rises through zero at 1.13 eV, but with an ε₂ of 30 that is too damped to count as a plasmon. The lowest zero that is sharp, or has little loss, is the plasmon at 10.45 eV.", "For light polarised along c, the ε₂ of the transitions between bands is already over 1 at 0.3 eV, the lowest energy that is looked at, so no onset is given. A clear window, in which it stays under 1 just above the plasmon, is looked for only where the plasmon lies under 5 eV.", "At 633 nm, depending on the polarisation, it reflects 63% across c and 59% along c, a contrast of 4 points.", "The absorption of a small sphere of it in water has no strong, clear peak between 0.5 and 5 eV, but rises to 89 μm² per μm³ by 5 eV. The sphere's plasmon needs ε₁ near −3.5 and a small ε₂.", "From 0.79 eV to 1.13 eV, ε₁ is negative for one polarisation and positive for another, and that is the widest of several such stretches. But to count as hyperbolic it has to be larger in size than ε₂ in both, and no such range is 0.05 eV wide. Within that stretch it comes nearest at 0.97 eV, where ε is 6.5 + 41i across c and −6.6 + 41i along c."]}, "run_times": {"this_property": ["r²SCAN single point with independent-particle optics (14 atoms, 192 k-points, 48-point k-mesh for the optics, 322 bands, k·p interpolation between the k-points): 4.4 min on 4 vCPUs (AMD EPYC)."]}}